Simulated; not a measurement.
{"subject": "4H-SiC with Mn on 2.78% of the Si sites (1.3×10²¹ cm⁻³)", "series": ["Dopants on 2.78% of the Si sites of 4H-SiC (1.3×10²¹ cm⁻³)", "Mn on Si in 4H-SiC"], "host": {"name": "4H-SiC", "space_group": "P6_3mc", "conventional_vectors_ang": {"a": [1.539, -2.665, 0.0], "b": [-3.078, 0.0, 0.0], "c": [0.0, 0.0, -10.077]}, "about": "Its lattice was relaxed beforehand in our DFT code, with r²SCAN.", "conduction_edge_at": "M", "valence_edge_at": "Γ"}, "cell": {"about": "One neutral dopant in a periodic cell with the undoped lattice, so the dopants form an ordered array, all of them substitutional, with no pairs, clusters or compensating defects. It doesn't show whether so much can be dissolved, or how much of it would be active in a real sample. In particular, one neutral dopant can't form a negative DX centre by taking another's electron.", "formula": "Si35C36Mn", "nearest_dopants_apart_ang": 9.2, "vectors_ang": [[9.233, 0.0, 0.0], [-4.617, 7.996, 0.0], [0.0, 0.0, 10.077]]}, "structure": {"method": "r²SCAN in VASP 6.6.1 (our patched build), on a k-mesh of 3×3×3, through Γ, with our own optimiser. PBEsol first relaxed 14 starts with no symmetry in a cell of 72 atoms: the dopant on each of the 2 distinct sites, and on the best one or two, with its neighbours moved out or in, with a bond broken in either of two ways, and shaken. r²SCAN then relaxed the lowest few there, each with the symmetry that it nearly had, and the best once more with no symmetry and a bond stretched. A form with less symmetry is taken only if it's lower by about 0.03 eV. In r²SCAN, a dopant whose valence differs from the replaced atom's began with a moment, and unless one is given lost it, or was lower without it. A hybrid's own relaxation, which wasn't run, might trap a carrier that this leaves free.", "known_error": "The search can miss a lower form for a dopant with two or more spare electrons. ", "site": "Si 2a, beside 4 C (quasi-cubic)", "point_group": "3m", "keeps_the_site's_symmetry": true, "dopant's_move_ang": 0.03, "bonds_ang": ["C 1.963", "C 1.965", "C 1.965", "C 1.965"], "moment_bohr_magnetons": 3.0, "the_replaced_atom's_bonds_ang": ["C 1.883", "C 1.883", "C 1.883", "C 1.889"], "atoms_near_the_dopant_ang": ["Mn 0.000 0.000 0.000", "C 0.000 0.000 1.963", "C 0.000 -1.868 -0.610", "C -1.617 0.934 -0.610", "C 1.617 0.934 -0.610", "Si 0.000 -1.789 -2.489", "Si -1.549 0.894 -2.489", "Si 1.549 0.894 -2.489", "Si -1.538 2.673 0.038", "Si 1.546 -2.668 0.038", "Si 3.084 -0.004 0.038", "Si 1.538 2.673 0.038", "Si -3.084 -0.004 0.038", "Si -1.546 -2.668 0.038", "C 0.000 0.000 -3.105", "Si -1.548 -0.894 2.548", "Si 1.548 -0.894 2.548", "Si 0.000 1.787 2.548", "C 3.079 -1.778 -0.592", "C 0.000 3.556 -0.592", "C -3.080 -1.778 -0.592", "C -1.540 2.669 1.924", "C 1.541 -2.669 1.924", "C 3.082 0.000 1.924", "C 1.540 2.669 1.924", "C -3.082 0.000 1.924", "C -1.541 -2.669 1.924"], "other_forms": [{"energy_over_it_eV": 0.03, "site": "Si 2b, beside 4 C (hexagonal)", "point_group": "3m", "keeps_the_site's_symmetry": true, "dopant's_move_ang": 0.01, "bonds_ang": ["C 1.954", "C 1.962", "C 1.962", "C 1.962"], "moment_bohr_magnetons": 3.0}, {"energy_over_it_eV": 0.65, "site": "Si 2b, beside 4 C (hexagonal)", "point_group": "3m", "keeps_the_site's_symmetry": true, "dopant's_move_ang": 0.0, "bonds_ang": ["C 1.910", "C 1.910", "C 1.910", "C 1.925"], "moment_bohr_magnetons": 1.0}], "notes": ["Another site or form lies close, and the other methods might prefer it."]}, "lattice_strain": {"method": "r²SCAN in VASP 6.6.1 (our patched build): the doped cell's stress, less the undoped cell's and corrected for the plane waves' cutoff and the forces left on its atoms, over the host's stiffness. This is the strain that would free the cell, to first order, averaged over the dopant's orientations. It includes the free carriers' own effect. The bands below are at the undoped lattice, and the gap's further change is the undoped host's under this strain, in r²SCAN.", "known_error": "Against measured lattices, for 17 dopants in Si, Ge, diamond, GaAs, GaSb and two oxides, the median error in the strain over the dopants' density was 0.25 Å³, or 9%, with every sign right, which passed our check. In those oxides, Nb's in SrTiO₃ was 1% too large, and Sn's in In₂O₃ 37% too small. It has no layered host.", "mean_linear_strain_percent": 0.134, "by_axis_percent": {"across c": 0.19, "along c": 0.021}, "linear_strain_over_the_dopants'_density_ang3": 1.0, "gap's_further_change_eV": 0.009}, "bands": {"method": "Each method is a self-consistent run in VASP 6.6.1 (our patched build) on the structure above, with a Gaussian smearing of 0.08 eV and no spin–orbit coupling. Our own script unfolds its orbitals by projecting them on the host's Bloch states. A doped cell's band edge is where most of the weight of the host's edge state has gone, so the dopant's own states may lie in the gap beyond it. Where the dopant splits degenerate states, an edge or valley is the mean of those that fold onto one k-point of the cell. Changes are from the same cell with no dopant, and an edge's own shift is against the mean potential at the cores of the host's atoms beyond the dopant's neighbours. A share on an atom is that of the weight within all the atoms' spheres. Carriers count as free where over half of their orbital (or 35%, if that gives a whole number of them) lies on the host's few states nearest the edge, or nearly all on its nearest dozen, and the edge itself holds some. Two filled orbitals that share one such state evenly count as one. The plane waves reach 430 eV, with the PAW files C_GW, Mn_pv and Si_GW. Levels are from the doped cell's valence edge, and their ranges are over the k-points that were run. The dopant's own are the states with over a quarter of their weight on it, within the energies that were looked at. For these levels, an edge that isn't well defined is taken as the undoped cell's, aligned by the potential at the cores, or, in a cell with no free carriers or partly filled band, as its lowest empty level, if that is higher.", "known_error": "Which of a dopant's carriers are bound, and its own levels, weren't checked against measurements, and one dopant in a cell can't be a mixture of charge states. Mo on 6.25% of In₂O₃'s In sites has no free electrons here in HSE06, though measured Mo-doped films have 2 to 5×10²⁰ cm⁻³. In our tests on F in ZnO and Al in Si, a cutoff of 620 eV with finer grids moved the meta-GGAs' change of gap, Fermi level and mass by at most 1%. For Al in 54 atoms of Si, a finer k-mesh moved HSE06's by 3%, 1% and under 1%. The array's shape matters. For 147 dopants in two shapes of cell, scaled to one concentration, r²SCAN's change of gap differed by a median of 0.012 eV (28% of it), and for one in ten by over 0.04 eV, or more than its own size. ", "HSE06, a screened hybrid": {"k_mesh": "2×2×2, shifted off Γ", "spin": "It was started with a moment, and the array's moments are all parallel. An edge's level is the two spins' mean.", "outcome": "It gives no free carriers to the host's bands. The Fermi level lies in a partly filled band of the dopant's own making.", "moment_bohr_magnetons": {"cell": 3.0, "in_the_dopant's_sphere": 3.32, "in_its_neighbours'": -0.41}, "undoped_gap_eV": 3.137, "gap_change_eV": 0.145, "conduction_edge": {"shift_eV": 0.036, "weight_kept_percent": 92, "on_the_dopant_percent": 14.0, "split_in_the_minority_spin_between": [{"shift_eV": -0.125, "weight_percent": 61}, {"shift_eV": 0.109, "weight_percent": 30}], "minority_spin_over_majority_eV": -0.168}, "valence_edge": {"shift_eV": -0.109, "weight_kept_percent": 82, "on_the_dopant_percent": 1.4, "split_in_the_majority_spin_between": [{"shift_eV": -0.131, "weight_percent": 82}, {"shift_eV": 1.734, "weight_percent": 12}], "minority_spin_over_majority_eV": 0.043}, "impurity_bands_in_the_gap": [{"spin": "majority", "range_at_its_few_k_points_eV": [0.88, 1.86], "on_the_dopant_percent": 42, "on_its_neighbours_percent": 30, "can_hold_electrons": 1}, {"spin": "majority", "range_at_its_few_k_points_eV": [1.41, 1.86], "on_the_dopant_percent": 36, "on_its_neighbours_percent": 34, "can_hold_electrons": 1}, {"spin": "majority", "range_at_its_few_k_points_eV": [2.06, 2.21], "on_the_dopant_percent": 48, "on_its_neighbours_percent": 25, "can_hold_electrons": 1}], "dopant's_own_levels": [{"shell": "d", "lies": "in the gap", "spin": "majority", "on_the_dopant_percent": 44}, {"shell": "d", "lies": "in the gap", "spin": "majority", "mean_eV": 1.74, "range_eV": [1.66, 1.86], "filled_percent": 20, "on_the_dopant_percent": 35}, {"shell": "d", "lies": "in the gap", "spin": "majority", "mean_eV": 2.09, "range_eV": [2.06, 2.11], "filled_percent": 0, "on_the_dopant_percent": 48}, {"shell": "d", "lies": "in the gap", "spin": "minority", "mean_eV": 3.26, "range_eV": [3.26, 3.26], "filled_percent": 0, "on_the_dopant_percent": 38}, {"shell": "d", "lies": "in the conduction band", "spin": "minority", "mean_eV": 4.04, "range_eV": [3.71, 4.34], "filled_percent": 0, "on_the_dopant_percent": 66}, {"shell": "d", "lies": "in the conduction band", "spin": "minority", "mean_eV": 4.93, "range_eV": [4.92, 4.94], "filled_percent": 0, "on_the_dopant_percent": 39}], "energies_looked_at_eV": [-0.9, 6.8], "notes": ["Its k-mesh is too coarse to give a wide band's mean level or filling, and may part one such band into several entries."]}, "r²SCAN, a meta-GGA": {"k_mesh": "6×6×6, shifted off Γ", "spin": "It was started with a moment, and the array's moments are all parallel. An edge's level is the two spins' mean.", "outcome": "It gives no free carriers to the host's bands. The Fermi level lies in a partly filled band of the dopant's own making.", "moment_bohr_magnetons": {"cell": 3.0, "in_the_dopant's_sphere": 2.99, "in_its_neighbours'": -0.25}, "undoped_gap_eV": 2.605, "gap_change_eV": 0.081, "conduction_edge": {"shift_eV": -0.025, "weight_kept_percent": 59, "on_the_dopant_percent": 30.0, "split_in_the_minority_spin_between": [{"shift_eV": -0.311, "weight_percent": 33}, {"shift_eV": -0.006, "weight_percent": 27}, {"shift_eV": 0.081, "weight_percent": 12}, {"shift_eV": 0.273, "weight_percent": 16}, {"shift_eV": 0.733, "weight_percent": 10}], "minority_spin_over_majority_eV": -0.297}, "valence_edge": {"shift_eV": -0.106, "weight_kept_percent": 83, "on_the_dopant_percent": 1.7, "split_in_the_majority_spin_between": [{"shift_eV": -0.124, "weight_percent": 83}, {"shift_eV": 1.539, "weight_percent": 11}], "minority_spin_over_majority_eV": 0.035}, "impurity_bands_in_the_gap": [{"spin": "majority", "mean_eV": 1.15, "range_eV": [0.88, 1.6], "filled_percent": 83, "on_the_dopant_percent": 51, "on_its_neighbours_percent": 24, "can_hold_electrons": 1}, {"spin": "majority", "mean_eV": 1.54, "range_eV": [1.2, 1.67], "filled_percent": 8, "on_the_dopant_percent": 48, "on_its_neighbours_percent": 26, "can_hold_electrons": 2}], "dopant's_own_levels": [{"shell": "d", "lies": "in the gap", "spin": "majority", "mean_eV": 1.3, "range_eV": [0.89, 1.67], "filled_percent": 52, "on_the_dopant_percent": 49}, {"shell": "d", "lies": "in the gap", "spin": "majority", "mean_eV": 1.59, "range_eV": [1.51, 1.67], "filled_percent": 0, "on_the_dopant_percent": 50}, {"shell": "d", "lies": "in the conduction band", "spin": "minority", "mean_eV": 2.8, "range_eV": [2.41, 3.15], "filled_percent": 0, "on_the_dopant_percent": 73}], "energies_looked_at_eV": [-1.2, 6.2]}, "TASK, a meta-GGA made for band gaps": {"k_mesh": "6×6×6, shifted off Γ", "spin": "It was started with a moment, and the array's moments are all parallel. An edge's level is the two spins' mean.", "outcome": "It gives no free carriers to the host's bands. The Fermi level lies in a partly filled band of the dopant's own making.", "moment_bohr_magnetons": {"cell": 3.0, "in_the_dopant's_sphere": 3.27, "in_its_neighbours'": -0.42}, "undoped_gap_eV": 2.955, "gap_change_eV": 0.138, "conduction_edge": {"shift_eV": 0.028, "weight_kept_percent": 86, "on_the_dopant_percent": 20.0, "split_in_the_minority_spin_between": [{"shift_eV": -0.178, "weight_percent": 53}, {"shift_eV": 0.131, "weight_percent": 33}], "minority_spin_over_majority_eV": -0.176}, "valence_edge": {"shift_eV": -0.11, "weight_kept_percent": 82, "on_the_dopant_percent": 1.7, "split_in_the_majority_spin_between": [{"shift_eV": -0.13, "weight_percent": 82}, {"shift_eV": 1.51, "weight_percent": 13}], "minority_spin_over_majority_eV": 0.041}, "impurity_bands_in_the_gap": [{"spin": "majority", "mean_eV": 1.06, "range_eV": [0.77, 1.53], "filled_percent": 85, "on_the_dopant_percent": 48, "on_its_neighbours_percent": 27, "can_hold_electrons": 1}, {"spin": "majority", "mean_eV": 1.48, "range_eV": [1.15, 1.64], "filled_percent": 7, "on_the_dopant_percent": 44, "on_its_neighbours_percent": 29, "can_hold_electrons": 2}], "dopant's_own_levels": [{"shell": "d", "lies": "in the gap", "spin": "majority", "mean_eV": 1.23, "range_eV": [0.78, 1.64], "filled_percent": 52, "on_the_dopant_percent": 46}, {"shell": "d", "lies": "in the gap", "spin": "majority", "mean_eV": 1.53, "range_eV": [1.44, 1.64], "filled_percent": 0, "on_the_dopant_percent": 45}, {"shell": "d", "lies": "in the conduction band", "spin": "minority", "mean_eV": 3.49, "range_eV": [2.9, 4.93], "filled_percent": 0, "on_the_dopant_percent": 67}], "energies_looked_at_eV": [-1.2, 6.6]}, "LAK, a meta-GGA made for gaps and bonding": {"k_mesh": "6×6×6, shifted off Γ", "spin": "It was started with a moment, and the array's moments are all parallel. An edge's level is the two spins' mean.", "outcome": "It gives no free carriers to the host's bands. The Fermi level lies in a partly filled band of the dopant's own making.", "moment_bohr_magnetons": {"cell": 3.0, "in_the_dopant's_sphere": 3.06, "in_its_neighbours'": -0.29}, "undoped_gap_eV": 3.008, "conduction_edge": {"note": "It isn't well defined, since the dopant spreads its weight over levels that lie well apart.", "split_in_the_minority_spin_between": [{"shift_eV": -0.343, "weight_percent": 31}, {"shift_eV": -0.037, "weight_percent": 16}, {"shift_eV": 0.019, "weight_percent": 16}, {"shift_eV": 0.238, "weight_percent": 23}, {"shift_eV": 0.721, "weight_percent": 10}]}, "valence_edge": {"shift_eV": -0.106, "weight_kept_percent": 84, "on_the_dopant_percent": 1.7, "split_in_the_majority_spin_between": [{"shift_eV": -0.124, "weight_percent": 84}, {"shift_eV": 1.628, "weight_percent": 11}], "minority_spin_over_majority_eV": 0.035}, "conduction_band_at_the_level_that_one_electron_for_each_dopant_would_reach": {"slope_over_the_undoped_band's": 0.96, "at_each_pair_of_k_points": [0.97, 0.96, 0.96], "with_only_the_seven_nearest_put_down_to_the_array": 0.95, "with_the_array's_own_slowing": 0.92, "weight_kept_percent": 79, "on_the_dopant_percent": 8.9, "mostly_in_its_shell": "d", "on_the_replaced_atom_when_undoped_percent": 1.7}, "impurity_bands_in_the_gap": [{"spin": "majority", "mean_eV": 1.24, "range_eV": [0.97, 1.74], "filled_percent": 82, "on_the_dopant_percent": 52, "on_its_neighbours_percent": 25, "can_hold_electrons": 1}, {"spin": "majority", "mean_eV": 1.65, "range_eV": [1.29, 1.8], "filled_percent": 9, "on_the_dopant_percent": 49, "on_its_neighbours_percent": 26, "can_hold_electrons": 2}, {"spin": "minority", "mean_eV": 3.01, "range_eV": [2.77, 3.1], "filled_percent": 0, "on_the_dopant_percent": 75, "on_its_neighbours_percent": 4, "can_hold_electrons": 2}], "dopant's_own_levels": [{"shell": "d", "lies": "in the gap", "spin": "majority", "mean_eV": 1.39, "range_eV": [0.98, 1.76], "filled_percent": 52, "on_the_dopant_percent": 49}, {"shell": "d", "lies": "in the gap", "spin": "majority", "mean_eV": 1.72, "range_eV": [1.65, 1.8], "filled_percent": 0, "on_the_dopant_percent": 52}, {"shell": "d", "lies": "in the conduction band", "spin": "minority", "mean_eV": 3.14, "range_eV": [2.78, 3.52], "filled_percent": 0, "on_the_dopant_percent": 75}], "energies_looked_at_eV": [-1.2, 6.6]}}, "run_times": ["PBEsol relaxation of a doped cell in VASP, 14 runs (72 atoms): 368 to 965 s each on 8 vCPUs (AMD EPYC, Intel Xeon).", "r²SCAN relaxation of a doped cell in VASP, 5 runs (72 atoms): 599 to 1,982 s each on 32 vCPUs (AMD EPYC, Intel Xeon).", "r²SCAN stress of the doped cell in VASP (72 atoms): 1,751 s on 32 vCPUs (AMD EPYC).", "r²SCAN stress of the undoped cell in VASP (72 atoms): 927 s on 32 vCPUs (AMD EPYC).", "r²SCAN bands of the doped cell in VASP (72 atoms): 1,867 s on 32 vCPUs (AMD EPYC).", "r²SCAN bands of the undoped cell in VASP (72 atoms): 363 s on 32 vCPUs (AMD EPYC).", "TASK bands of the doped cell in VASP (72 atoms): 1,643 s on 32 vCPUs (Intel Xeon).", "TASK bands of the undoped cell in VASP (72 atoms): 345 s on 32 vCPUs (Intel Xeon).", "LAK bands of the doped cell in VASP (72 atoms): 2,023 s on 32 vCPUs (Intel Xeon).", "LAK bands of the undoped cell in VASP (72 atoms): 442 s on 32 vCPUs (AMD EPYC).", "HSE06 bands of the doped cell in VASP (72 atoms): 3,369 s on 32 vCPUs (AMD EPYC).", "HSE06 bands of the undoped cell in VASP (72 atoms): 2,150 s on 32 vCPUs (AMD EPYC)."]}